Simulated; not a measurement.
{"formula": "Na2CoSe2", "space_group": "Ibam", "property": "magnetic ordering temperature, exchange couplings and magnons", "method": {"name": "r²SCAN linear response, with a classical Monte Carlo", "program": "The DFT code and UppASD 6.0.2"}, "notes": ["The spins are turned slightly, with all the electrons free to relax, and the energy is mapped on E = −Σ J e·e over pairs of unit vectors, so a positive J favours parallel spins.", "The magnons are from linear spin-wave theory without anisotropy.", "The Curie–Weiss temperature is much rougher than an ordering temperature, and can have the wrong sign where couplings compete.", "A coupling's neighbours are the number of such pairs that an atom of its first site has, on average.", "With the same couplings, quantum spins S would have mean-field and Curie–Weiss temperatures (S + 1)/S times as large as these classical ones.", "The remaining notes are on the crystal's structure and ground state.", "r²SCAN can choose the wrong magnetic order, or give one to a crystal that really has none."], "caution": "Some of these results are doubtful; see the notes after them.", "structure": {"cell": {"a": 6.499, "b": 11.786, "c": 5.984}, "sites": [["Na", "8j", 0.1632, 0.3591, 0], ["Co", "4a", 0, 0, 0.25], ["Se", "8j", 0.2097, 0.1127, 0]], "relaxed_in": "r²SCAN", "starting_structure": "a calculated one from the Materials Project"}, "values": {"neel_temperature_K": null, "mean_field_temperature_K": 429, "curie_weiss_temperature_K": -448, "model_keeps_the_order": true, "magnon_bandwidth_meV": 81, "fastest_magnon_speed_km_per_s": 37, "slowest_magnon_speed_km_per_s": 2.3, "mean_spins_with_what_they_induce_μB": {"Co": 2.74}, "chief_couplings": [{"pair": "Co–Co", "distance_Å": 2.99, "neighbours": 2, "spins": "opposed", "J_meV": -54.3}, {"pair": "Co–Co", "distance_Å": 5.98, "neighbours": 2, "spins": "parallel", "J_meV": -0.7}, {"pair": "Co–Co", "distance_Å": 9.01, "neighbours": 4, "spins": "opposed", "J_meV": -1.0}, {"pair": "Co–Co", "distance_Å": 9.01, "neighbours": 4, "spins": "opposed", "J_meV": 0.0}]}, "ground_state": {"method": "r²SCAN", "program": "dft", "energy_above_hull_meV_per_atom": 0, "magnetic_order": "antiferromagnetic"}, "notes_on_the_results": {"notes": ["In this calculation it is an insulator.", "All of one atom's couplings add up to: Co +111 meV. In such a sum each counts as positive where it favours this order. The model fades them out between 7 and 14 Å, and each sum is of the faded ones, though the chief couplings are given whole. In the model, parallel spins lie 113 meV per spin above this order, with the structure held.", "In the model this order is stable against every small turn, so no spiral, canting or other order lies lower.", "In a classical Monte Carlo (UppASD) it orders at 98 K, against 429 K in mean field. Its couplings of over a twentieth of the strongest join the spins only into chains. The Monte Carlo's figure then rests on what little holds the order together, and on the shape of the sample that was simulated, so it isn't given as a value. Whether and where the real crystal orders would also depend on quantum fluctuations and on the anisotropy, which is left out.", "The response is on a k-mesh of 75 points, with a smearing of 0.05 eV.", "The remaining notes are on the crystal's structure and ground state.", "Without a U, the gap in r²SCAN of a compound with moments on an open d shell can be several times too narrow."]}, "run_times": {"this_property": ["r²SCAN single point (10 atoms, 72 k-points, spin-polarised, light settings): 17 s on 4 vCPUs (AMD EPYC).", "r²SCAN single point with exchange couplings (10 atoms, 75 k-points, spin-polarised): 61 s on 16 vCPUs (Intel Xeon).", "UppASD, classical Heisenberg Monte Carlo temperature scan with the model's ground state and spin waves (2 spins and 110 couplings per cell, supercells of some thousands of spins): 2.1 min on 2 vCPUs (AMD EPYC).", "Together these used 22 vCPU-minutes."]}}